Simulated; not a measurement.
{"formula": "MgIrPtB", "space_group": "Amm2", "property": "Mössbauer parameters", "of": {"nucleus": "193Ir"}, "method": {"name": "r²SCAN", "program": "dft", "known_error": "These runs use's own PAW data, which differ from the ground state's."}, "notes": ["Spin–orbit coupling is left out, which can move the gradients at and beside Ir and Pt. In our tests it moved some heavy elements' by next to nothing, and Bi's in Bi₂Se₃ by over half."], "structure": {"cell": {"a": 2.831, "b": 2.843, "c": 13.071}, "sites": [["Mg", "2a", 0, 0, 0], ["Ir", "2b", 0.5, 0, 0.3438], ["Pt", "2b", 0.5, 0, 0.6477], ["B", "2a", 0, 0, 0.7783]], "relaxed_in": "r²SCAN", "starting_structure": "a calculated one from the Alexandria database"}, "values": {"sites": {"Ir": {"isomer_shift_mm_per_s": -0.13, "quadrupole_splitting_mm_per_s": 2.39, "Vzz_1e21_V_per_m2": 14.5, "asymmetry": 0.66, "Vzz_axis": "along c"}}}, "ground_state": {"method": "r²SCAN", "program": "dft", "energy_above_hull_meV_per_atom": 75, "magnetic_order": "none"}, "notes_on_the_results": {"notes": ["The parameters are for atoms at rest. Velocities are for the γ ray of 73 keV. The splitting has the sign of eQVzz, for the ground level's tabulated quadrupole moment Q of +751 mb (Stone, IAEA, INDC(NDS)-0833, 2021).", "By Löwdin's projections in the DFT code, Ir's d orbitals hold 8.04 electrons, and dxy + dx²−y² − (dxz + dyz)/2 − dz² is −0.42, with z along the axis of Vzz. These counts move charge from anions to cations, so they compare only between sites with like neighbours, and to about 0.03 electron. A positive imbalance makes Vzz more positive, but uneven p orbitals, which aren't counted, often outweigh it.", "The isomer shift is against Ir metal, from the density at the nucleus by a straight line that is fitted to the measured shifts of 7 sites. So few sites make the known error itself unsure, and five of them are complex ions, which we calculated in salts of our own choice."]}, "run_times": {"this_property": ["r²SCAN single point with electric field gradients (4 atoms, 19,440 k-points): 4.5 min on 4 vCPUs (Intel Xeon).", "r²SCAN single point with electric field gradients on a coarser k-mesh as a check (4 atoms, 7,840 k-points): 2.5 min on 4 vCPUs (Intel Xeon).", "r²SCAN single point (4 atoms, 4,000 k-points): 40 s on 4 vCPUs (AMD EPYC).", "Together these used 30 vCPU-minutes."]}}